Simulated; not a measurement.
{"formula": "ScPt6Ga", "space_group": "P4/mmm", "property": "electric field gradients and quadrupole couplings", "method": {"name": "r²SCAN", "program": "dft", "known_error": "These runs use's own PAW data, which differ from the ground state's."}, "notes": ["The gradients are for atoms at rest. Vzz is the tensor's principal value of largest size. A coupling is the size of eQVzz/h, for the isotope's tabulated quadrupole moment Q (Stone, IAEA, INDC(NDS)-0833, 2021). A site's number counts its element's sites in the structure's order.", "Spin–orbit coupling is left out, which can move the gradients at and beside Pt. In our tests it moved some heavy elements' by next to nothing, and Bi's in Bi₂Se₃ by over half."], "caution": "Some of these results are doubtful; see the notes after them.", "values": {"sites": {"Sc": {"Vzz_1e21_V_per_m2": 0.11, "asymmetry": 0.0, "isotope": "45Sc", "quadrupole_coupling_size_MHz": 0.579, "highest_NQR_line_MHz": 0.124}, "Pt1": {"Vzz_1e21_V_per_m2": -10.9, "asymmetry": 0.0, "Vzz_axis": "along c"}, "Pt2": {"Vzz_1e21_V_per_m2": -8.98, "asymmetry": 0.0, "Vzz_axis": "along c"}, "Pt3": {"Vzz_1e21_V_per_m2": -10.4, "asymmetry": 0.08, "Vzz_axis": "at right angles to c"}, "Ga": {"Vzz_1e21_V_per_m2": -0.13, "asymmetry": 0.0, "isotope": "69Ga", "quadrupole_coupling_size_MHz": 0.546, "highest_NQR_line_MHz": 0.273}}}, "structure": {"cell": {"a": 3.956, "c": 7.845}, "sites": [["Sc", "1a", 0, 0, 0], ["Pt", "1c", 0.5, 0.5, 0], ["Pt", "1d", 0.5, 0.5, 0.5], ["Pt", "4i", 0, 0.5, 0.2544], ["Ga", "1b", 0, 0, 0.5]], "relaxed_in": "r²SCAN", "starting_structure": "a calculated one from the Alexandria database"}, "ground_state": {"method": "r²SCAN", "program": "dft", "energy_above_hull_meV_per_atom": 0, "magnetic_order": "none"}, "notes_on_the_results": {"notes": ["By Löwdin's projections in the DFT code, Pt1's d orbitals hold 8.97 electrons, and dxy + dx²−y² − (dxz + dyz)/2 − dz² is +0.07, with z along the axis of Vzz; Pt2's d orbitals hold 8.97 electrons, and dxy + dx²−y² − (dxz + dyz)/2 − dz² is +0.05, with z along the axis of Vzz; Pt3's d orbitals hold 8.98 electrons, and dxy + dx²−y² − (dxz + dyz)/2 − dz² is +0.06, with z along the axis of Vzz. These counts move charge from anions to cations, so they compare only between sites with like neighbours, and to about 0.03 electron. A positive imbalance makes Vzz more positive, but uneven p orbitals, which aren't counted, often outweigh it.", "The gradient at Pt1, Pt2 and Pt3 is what is left of large parts that cancel.", "At Sc and Ga, a coarser mesh of k-points may change the gradient by up to a quarter, or by 0.04 × 10²¹ V/m² where it is small.", "We haven't compared a gradient at Pt1, Pt2 and Pt3 with measurement, so the known error doesn't cover it."]}, "run_times": {"this_property": ["r²SCAN single point with electric field gradients (8 atoms, 3,150 k-points): 42 s on 4 vCPUs (Intel Xeon).", "r²SCAN single point with electric field gradients on a coarser k-mesh as a check (8 atoms, 1,536 k-points): 88 s on 4 vCPUs (Intel Xeon).", "r²SCAN single point (8 atoms, 810 k-points): 24 s on 4 vCPUs (AMD EPYC).", "Together these used 10 vCPU-minutes."]}}